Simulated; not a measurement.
{"formula": "CsFeCl4", "space_group": "Pnma", "property": "relaxed structure and formation energy", "method": {"name": "r²SCAN+U+rVV10 (U = 2.5 eV on Fe)", "program": "dft", "known_error": "On oxides and halides with a U in our tests, it missed measured formation enthalpies by 0.03 eV per atom and volumes by 2% on average. Its competing phases and elements may have used one too. Put on one zero, their energies agreed within 0.13 meV per atom in nine of ten, but about one magnetic run in fifty ended in another state."}, "notes": ["The hull is built from a list of measured and predicted phases of these elements, in the same method. Most of those were relaxed by a learned potential and then loosely by DFT, which in a few left the potential's cell as it was.", "The energies of the metals with a U, and of O₂, F₂ and Cl₂, each have a shift that is fitted to measured formation enthalpies.", "A label such as Cl1 counts that element's sites, in the structure's order.", "The formation energy is relative to bcc Cs, Fe's fitted energy and Cl₂'s fitted energy.", "In our tests on five chlorides and bromides, the gap in r²SCAN with a U was up to 1.5 eV too narrow.", "r²SCAN+U+rVV10 can choose the wrong magnetic order, or give one to a crystal that really has none."], "values": {"formation_energy_eV_per_atom": -1.545, "energy_above_hull_meV_per_atom": 9, "band_gap_eV": 2.83, "gap_is_direct": true, "least_direct_gap_eV": 2.83, "density_g_per_cm3": 2.9, "volume_Å3_per_atom": 31.52, "magnetic_order": "antiferromagnetic", "kind_of_order_is_decided_in_this_method": true, "net_moment_μB_per_formula_unit": 0.0, "dimensions_of_bonding": 3, "is_polar": false, "nearest_neighbours_Å": {"Fe–Cl": 2.2, "Cs–Cl": 3.5}, "neighbours": {"Cs": "10 Cl at 3.50 to 3.83 Å [2 more Cl at 4.38 Å]", "Fe": "4 Cl (2 at 2.20 and 2 at 2.21 Å) [FeCl₄ tetrahedron, angles 106 to 114°]", "Cl1": "1 Fe at 2.20 Å and 3 Cs (1 at 3.60 and 2 at 3.83 Å)", "Cl2": "1 Fe at 2.20 Å and 1 Cs at 3.50 Å", "Cl3": "1 Fe at 2.21 Å and 3 Cs (1 at 3.52, 1 at 3.60 and 1 at 3.76 Å)"}, "lowest_mixture_of_other_formulas": [{"formula": "Cs3Fe2Cl9", "space_group": "P6_3/mmc", "share_of_atoms": 0.778, "formation_energy_eV_per_atom": -1.696, "structure_is_from": "the Materials Project"}, {"formula": "FeCl3", "space_group": "R-3", "share_of_atoms": 0.222, "formation_energy_eV_per_atom": -1.054, "structure_is_from": "the Materials Project"}], "energy_above_that_mixture_meV_per_atom": 9}, "measured": ["Measured at an unlisted temperature: a = 11.710 Å, b = 7.145 Å and c = 9.423 Å (Meyer, Zeitschrift für anorganische und allgemeine Chemie 436, 87, 1977; COD 1527810). The relaxed volume is 4.1% smaller. In the measured cell, the relaxed fractional coordinates put every atom within 0.28 Å of its measured place.", "Measured: density 2.74 g/cm³ (BaSO4 type, single crystal).", "Measured: volume 32.85 Å³/atom (diffraction)."], "structure": {"cell": {"a": 11.643, "b": 7.02, "c": 9.254}, "sites": [["Cs", "4c", 0.1796, 0.25, 0.173], ["Fe", "4c", 0.0726, 0.25, 0.6926], ["Cl", "4c", 0.2281, 0.25, 0.5567], ["Cl", "4c", 0.4111, 0.25, 0.9311], ["Cl", "8d", 0.0824, -0.0013, 0.8353]], "relaxed_in": "r²SCAN+U+rVV10 (U = 2.5 eV on Fe)", "before_relaxation": {"source": "a measured one from the Crystallography Open Database", "space_group": "Pnma", "cell": {"a": 11.71, "b": 7.145, "c": 9.423}, "sites": [["Cs", "4c", 0.18, 0.25, 0.1654], ["Fe", "4c", 0.07, 0.25, 0.695], ["Cl", "4c", 0.218, 0.25, 0.55], ["Cl", "4c", 0.399, 0.25, 0.906], ["Cl", "8d", 0.083, 0.004, 0.829]]}}, "notes_on_the_results": {"notes": ["DFT reaches this structure both by itself and after a learned potential has taken the relaxation's first steps. No distortion of lower symmetry was looked for, except any that an order of spins or orbitals brings, so the crystal may be unstable against one.", "No other structure of this formula was found to lie lower.", "Occupations of the d shells' natural orbitals, out of 1 for each spin, with U = 2.5 eV on Fe: Fe, majority 1.00 × 5 and minority 0.25 × 2, 0.23, 0.12 × 2.", "The band gap is direct, at Γ."]}, "run_times": {"relaxation_and_ground_state": ["r²SCAN+U+rVV10 single point, 15 runs (spin-polarised): from 10 s (24 atoms, 18 k-points, light settings) to 30 s (24 atoms, 48 k-points) on 16 vCPUs (AMD EPYC), summing to 5.0 min.", "r²SCAN+U+rVV10 single point, 2 runs (24 atoms): 22 s (18 k-points, light settings) and 32 s (12 k-points, spin-polarised) on 4 vCPUs (AMD EPYC).", "r²SCAN+U+rVV10 relaxation, 2 runs (24 atoms, 12 k-points, spin-polarised): 24 s (6 steps) and 30 s (7 steps) on 16 vCPUs (AMD EPYC).", "r²SCAN+U+rVV10 single point with band energies, 2 runs (24 atoms, 48 k-points, spin-polarised): 28 s (bands at 4 k-points) and 79 s (bands at 44 k-points) on 16 vCPUs (AMD EPYC).", "Together these used 2.1 vCPU-hours."]}}